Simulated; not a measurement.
{"formula": "Ca4IrAu", "space_group": "C2/c", "property": "optical response and colour of a metal", "method": {"name": "r²SCAN", "program": "dft", "known_error": "In our tests on 21 metals, its reflectance near 633 nm missed the measured one by 4 percentage points in the median, but by 19 to 28 in copper, TiN and AuAl₂, and in an earlier test by 38 in VN."}, "notes": ["The spectrum is that of independent particles, without local fields or spin–orbit coupling. The free electrons' damping isn't calculated, but taken as 0.1 eV. The transitions between bands are smeared by 0.1 eV, and their lifetimes, which would smooth peaks and dips, are left out.", "A reflectance is a flat surface's at normal incidence, and the colour is that of its mirror reflection in daylight. They and ε are means over polarisations. The film is free-standing and has that mean ε, and the sunlight is AM1.5G. The sphere is far smaller than the wavelength, and a value for a range is a mean over photon energy.", "The lowest plasmon is taken as the first energy at which ε₁ rises through zero with an ε₂ under 2, or under 5 if that zero is sharp. The strongest peak of energy loss can lie far higher. Over 8 eV ε₁ often grazes zero, so the plasmon can be many eV wide, and another zero could have counted. Its energy hasn't been tested against measurement."], "structure": {"cell": {"a": 9.244, "b": 13.486, "c": 6.399, "beta": 122.38}, "sites": [["Ca", "8f", 0.119, 0.1716, 0.0885], ["Ca", "8f", 0.2073, 0.4398, 0.2781], ["Ir", "4e", 0, 0.0014, 0.25], ["Au", "4e", 0, 0.6372, 0.25]], "relaxed_in": "r²SCAN", "starting_structure": "a calculated one from the Alexandria database"}, "values": {"unscreened_plasma_energy_of_free_electrons_eV": 2.58, "least_unscreened_plasma_energy_over_polarisations_eV": 2.29, "polarisation_of_plasmon_and_onset": "in the direction in which the crystal conducts best", "lowest_plasmon_eV": 10.71, "interband_onset_eV": null, "reflectance_percent": {"450 nm": 46, "550 nm": 56, "633 nm": 58, "650 nm": 59}, "permittivity_at_633_nm": {"ε1": -6.0, "ε2": 12}, "interband_ε2": {"0.5 eV": 59, "0.75 eV": 41, "1 eV": 31, "1.25 eV": 25, "1.5 eV": 19, "2 eV": 11, "3 eV": 5.5, "5 eV": 4.6}, "plasmonic_quality_−ε1/ε2_at_633_nm": 0.52, "colour_CIELAB": {"L*": 79, "a*": -2, "b*": 9, "C*": 9}, "sunlight_absorbed_by_an_opaque_piece_percent": 42, "daylight_through_a_10_nm_film_percent": 40, "width_of_hyperbolic_range_eV": 0.0, "absorption_of_a_small_sphere_in_water_um2_per_um3": {"400 to 700 nm": 34, "700 to 1350 nm": 6.6}, "mean_interband_ε2_from_800_to_2500_nm": 33}, "ground_state": {"method": "r²SCAN", "program": "dft", "energy_above_hull_meV_per_atom": 0, "magnetic_order": "none"}, "notes_on_the_results": {"notes": ["The free electrons' plasma energy is 2.58 eV (3.0 at 21° from c, 2.3 along b and 2.3 at 11° from a). The plasmon is given for light polarised in the direction in which the crystal conducts best. That polarisation's ε₁ first rises through zero at 4.08 eV, but with an ε₂ of 2.8 that is too damped to count as a plasmon. With such a loss a zero counts only if its width is under a fifth of its energy, and this one's width is 0.93 eV. The lowest zero that is sharp, or has little loss, is the plasmon at 10.71 eV.", "Up to 8 eV, the mean ε₂ of the transitions between bands has a local peak of 4.9 at 4.4 eV. For light polarised in the direction in which the crystal conducts best, the ε₂ of the transitions between bands is already over 1 at 0.3 eV, the lowest energy that is looked at, so no onset is given. A clear window, in which it stays under 1 just above the plasmon, is looked for only where the plasmon lies under 5 eV.", "At 633 nm, depending on the polarisation, the reflectance runs from 56 to 61%, a contrast of 5 points.", "Between 0.5 and 5 eV, a small sphere of it in water absorbs with its most prominent peak at 3.72 eV, where its cross-section for each volume is 73 μm² per μm³ and ε is −2.3 + 3.5i for the polarisation that absorbs most. The sphere's plasmon needs ε₁ near −3.5 and a small ε₂.", "From 4.36 eV to 5.33 eV, ε₁ is negative for one polarisation and positive for another, and that is the widest of several such stretches. But to count as hyperbolic it has to be larger in size than ε₂ in both, and no such range is 0.05 eV wide. Within that stretch it comes nearest at 4.56 eV, where ε is −0.44 + 5.0i along b and 0.93 + 4.7i perpendicular to the ab plane."]}, "run_times": {"this_property": ["r²SCAN single point with independent-particle optics (12 atoms, 192 k-points, 48-point k-mesh for the optics, 220 bands, k·p interpolation between the k-points): 63 s on 16 vCPUs (AMD EPYC)."]}}